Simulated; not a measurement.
{"formula": "ZnSnP2", "space_group": "I-42d", "property": "the elastic constants, and the bulk, shear and Young's moduli", "method": {"name": "small strains, starting from the crystal as relaxed in LDA", "program": "our DFT code", "run_in": "LDA", "as_run": ["Our DFT code strained the relaxed crystal, in LDA."], "in_general": "The cell is strained slightly along each independent direction, its atoms are relaxed, and the elastic constants are read from the stresses, in the ground state's own method and magnetic order. The moduli are Hill's means for a dense polycrystal at 0 K. They say how a perfect crystal gives at first, and nothing of when it yields or breaks. Our DFT code, VASP or ABINIT gives the forces and stresses, and our own scripts fit the constants to them. Outside our DFT code they also relax the atoms, and they correct VASP's stress for its cutoff."}, "notes": ["Our DFT code strained the relaxed crystal, in LDA."], "values": {"bulk_modulus_in_GPa": 78, "shear_modulus_in_GPa": 43, "Young's_modulus_in_GPa": 109}, "structure": {"cell": {"a": 5.571, "c": 11.183}, "sites": [["Zn", "4a", 0, 0, 0], ["Sn", "4b", 0, 0, 0.5], ["P", "8d", 0.224, 0.25, 0.125]], "relaxed_in": "LDA", "starting_structure": "a calculated one from the Materials Project"}, "notes_on_the_results": {"notes": ["Elastic constants in GPa (atoms relaxed under strains of about 1%, x along a and y in the plane of a and b): C₁₁ = 116, C₁₂ = 59.1, C₁₃ = 58.9, C₃₃ = 118, C₄₄ = 56.6, C₆₆ = 56.7.", "A polycrystal, by Hill's mean: bulk modulus 78.1 GPa, shear modulus 43.1 GPa, Young's modulus 109 GPa, Poisson's ratio 0.27."]}, "run_times": {"this_calculation": ["Our DFT code, LDA relaxation in a fixed cell for the elastic constants, 2 runs (8 atoms, 288 k-points, 5 steps): 16 to 18 s each on 16 vCPUs (AMD EPYC).", "Our DFT code, LDA relaxation in a fixed cell for the elastic constants, 2 runs (8 atoms, 288 k-points, 4 steps): 33 to 72 s each on 4 vCPUs.", "Together these used 16 vCPU-minutes."]}}